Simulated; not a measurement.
{"formula": "Cs2CuNbSe4", "space_group": "Fddd", "property": "an insulator's quasiparticle gap, as photoemission measures it", "method": {"name": "G₀W₀, starting from the crystal as relaxed in r²SCAN+rVV10", "program": "dft", "settings": {"start": "PBE"}, "as_run": ["G₀W₀ from PBE, by the DFT code, on the structure that r²SCAN+rVV10 relaxed in the DFT code, with the screening's full dependence on frequency and without spin–orbit coupling or phonons."], "by_quantity": ["band gap, least direct gap: G₀W₀ from PBE"], "in_general": "One step of many-body perturbation theory corrects a starting functional's band edges for screened exchange and correlation. Excitons, phonons and spin–orbit coupling, which usually lower absorption edges, are left out. Started from r²SCAN it averaged 0.1 eV above 24 simple solids' measured gaps, and started from HSE06 0.3, scattering by 0.2. Those tests extrapolated the basis, where this calculation takes the DFT code's correction for it, and their errors needn't hold where compact d or f levels form a band edge. The DFT code calculates the quasiparticle levels. Our own scripts extrapolate them in k-points, apply the DFT code's correction for the incomplete basis, interpolate the corrections onto the crystal's denser bands, and for heavy atoms may estimate spin–orbit coupling from its effect in r²SCAN.", "caveats": ["One step of GW depends on its start. From PBE it usually leaves gaps too narrow, most with shallow filled d levels, or where it more than doubles PBE's gap."]}, "notes": ["G₀W₀ from PBE, by the DFT code, on the structure that r²SCAN+rVV10 relaxed in the DFT code, with the screening's full dependence on frequency and without spin–orbit coupling or phonons."], "caution": "Some of these results are doubtful; see the notes after them.", "values": {"band_gap_by_G₀W₀_from_PBE_in_eV": 3.01, "least_direct_gap_by_G₀W₀_from_PBE_in_eV": 3.34, "excess_of_the_least_direct_gap_over_the_band_gap_by_G₀W₀_from_PBE_in_eV": 0.33}, "structure": {"origin_choice": 2, "cell": {"a": 5.773, "b": 14.454, "c": 25.259}, "sites": [["Cs", "16g", 0.125, 0.125, 0.4461], ["Cu", "8a", 0.125, 0.125, 0.125], ["Nb", "8b", 0.125, 0.125, 0.625], ["Se", "32h", 0.1219, 0.2796, 0.9295]], "relaxed_in": "r²SCAN+rVV10", "starting_structure": "a measured one from the Crystallography Open Database"}, "notes_on_the_results": {"notes": ["Band gap by G₀W₀: 3.01 eV, indirect, from a point near k = (0.53, 0.14, 0.94) to Γ. The least direct gap is 3.34 eV, at Γ. Here k is in the reciprocal axes of the conventional cell.", "In PBE, G₀W₀'s two edge states lie 1.67 eV apart. With bare exact exchange in place of PBE's exchange and correlation they would lie 10.4 eV apart, so screening takes back 7.4 eV. The quasiparticles' weights Z are 0.72 at the top and 0.74 at the bottom.", "Convergence: 15 k-points, with the screening and the empty bands cut off at 100 eV, give an unconverged 2.95 eV between the final edge states. Extrapolating the mesh, from 5 and 15 points, changes that by −0.01 eV. The DFT code's own correction for the incomplete basis, taken from two further runs on that finer mesh, one without it and one with it and with the program's own choice of bands and screening cutoff, changes those states' separation by +0.07 eV. An edge lies between the mesh's points, where the correction is interpolated. The numerical error is about ±0.25 eV, mostly from the basis. That error's share from the basis isn't measured for this crystal, but is taken as 40% of the correction, and at least 0.25 eV.", "The compact d levels of Cu converge very slowly with the basis in GW, so where they form a band edge, the gap rests on the DFT code's correction for that basis, and may be off by a few tenths of an eV. Spin–orbit coupling narrows r²SCAN's gap by 0.03 eV."], "on_the_method": {"caveats": ["The compact d levels of Cu converge very slowly with the basis in GW, so where they form a band edge, the gap rests on the DFT code's correction for that basis, and may be off by a few tenths of an eV.", "An edge lies between the mesh's points, where the correction is interpolated. The numerical error is about ±0.25 eV, mostly from the basis. That error's share from the basis isn't measured for this crystal, but is taken as 40% of the correction, and at least 0.25 eV."], "uncertainty_of_the_calculation": {"band gap": "0.25 eV"}}}, "run_times": {"this_calculation": ["G₀W₀@PBE quasiparticle energies with their ground state (16 atoms, 5 k-points, 1,310 bands, 100 eV screening cutoff): 6.9 min on 4 vCPUs (AMD EPYC).", "G₀W₀@PBE quasiparticle energies with their ground state (16 atoms, 15 k-points, 1,310 bands, 100 eV screening cutoff): 8.4 min on 16 vCPUs (AMD EPYC).", "G₀W₀@PBE quasiparticle energies without the basis correction, with their ground state (16 atoms, 15 k-points, 1,310 bands, 100 eV screening cutoff): 39 s on 16 vCPUs (Intel Xeon).", "G₀W₀@PBE quasiparticle energies with the basis correction, with their ground state (16 atoms, 15 k-points, 768 bands, 100 eV screening cutoff): 38 s on 16 vCPUs (Intel Xeon).", "r²SCAN+rVV10 single point with band energies (16 atoms, 20 k-points, bands at 4 k-points): 11 s on 4 vCPUs (AMD EPYC).", "r²SCAN single point, 2 runs (16 atoms): 13 s (20 k-points) and 23 s (80 k-points) on 4 vCPUs (AMD EPYC).", "r²SCAN single point with band energies, 3 runs (16 atoms, 20 k-points): from 7 s (bands at 27 k-points) to 17 s (bands at 45 k-points) on 16 vCPUs, summing to 38 s.", "r²SCAN single point with band energies (16 atoms, 20 k-points, bands at 2 k-points): 18 s on 4 vCPUs (AMD EPYC).", "r²SCAN+SOC single point with band energies (16 atoms, 20 k-points, with a search for the band edges over many further k-points): 37 s on 16 vCPUs (Intel Xeon).", "Together these used 3.4 vCPU-hours."]}}